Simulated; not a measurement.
{"what": "The least recoil energy that knocks Cl off a surface, as in sputtering and in the ion step of plasma atomic layer etching", "surface": "bare amorphous InGaZnO₄, then modified (added HCl: 4 in the cell, or 3.4 per nm²)", "kick": "It's given to the Cl atom, along the outward normal.", "series": "Other records change the material, its ending, the modifier, its coverage, the kicked atoms or the angle.", "method": "Born–Oppenheimer molecular dynamics in plane-wave PAW DFT, with r²SCAN in VASP, a cutoff of 400 eV and no dipole correction. It has Γ alone, Gaussian smearing of 0.08 eV, whose free energy it follows, and the PAW files Cl, Ga_d, H, In_d, O and Zn.", "search": "The kicked atoms are given one common velocity, and the rest start still, at 0 K. Velocity Verlet moves them on VASP's forces, with no thermostat and a time step that keeps each move under about 0.1 Å. As bonds stretch, the electrons are solved again from spin-polarised starts, and a lower state is taken. A trial near the threshold then goes back to about where that state became the lower. The energy that it still gains is added to the outward motion of the kicked atoms and their ligands. A trial ends once the leading atom has turned back, or has come clear, with whatever it carries, by 2.5 Å more than the covalent radii's sum and at least 4 Å, or by 0.8 Å less once it's over the whole slab and pulled by under 0.2 eV/Å. One that does neither in 1.6 ps or 700 steps, or that nears the slab's next image, counts as not leaving. One that is clear counts as leaving if it has energy to spare. That is its kinetic energy along the normal, less the binding that remains and the numerical drift of the total energy, of which a hot molecule, or one with atoms that weren't kicked, is charged only its rise's share. The binding comes from the slab and the fragment calculated apart, each neutral and as it stands. Kicks are tried until one that takes it off and one that doesn't lie within 6%. That assumes that a stronger kick never does less, which can fail where the atom runs into others or can take them with it. Where that seemed likely, a weaker kick was tried too.", "limits": "This is one site and one direction, and counts only the first flight. What leaves is taken to be neutral, and the electrons stay in their lowest state that was found. Their total spin is free to change, which a real flight may be too quick for, and would then cost more. There are no vibrations, which would spread the threshold, and no spin–orbit coupling, which would lower it for a heavy open-shell atom. It isn't the ion energy at which sputtering begins, since an ion passes on only part of its energy, and that has to be turned outwards.", "check_against_measurements": "Three thresholds in r²SCAN were checked against electron-beam damage. A threshold's largest part is the energy to free an atom, which was checked by 24 elements' cohesive energies, without zero-point or spin–orbit terms. In r²SCAN those are a mean of 0.36 eV (6%) off, and the differences between elements 0.51 eV (25%), of which 94% have the right sign. The three thresholds meet the marks that were set beforehand, and those differences miss theirs, of 20%. Neither check has a surface of this sort, so it's unchecked.", "slab": "Ga₁₂In₁₂Zn₁₂Cl₄H₁₀O₅₁, over 116 Å². The slab was cut from a glass that the learned potential PET-MAD-S 1.6 quenched from the melt, and that r²SCAN+rVV10 relaxed to zero stress. Its lower part is held, and carries three split water molecules. That potential placed the water, and annealed the slab, and r²SCAN+rVV10 then chose among several forms. Of the surface before its modification: This is one patch of 1.2 nm² of one glass, whose sites differ from each other and from other patches'. The modified layer is the lowest, in r²SCAN+rVV10 in our DFT code, of those that learned potentials proposed after 6,333 trial structures. A plasma leaves a layer that is less ordered, and often thicker. Its lattice is r²SCAN+rVV10's, from our DFT code. Its free atoms were relaxed in r²SCAN in VASP, to a largest force of 0.04 eV/Å.", "threshold_in_r²SCAN": {"eV": 4.7, "between_eV": [4.664, 4.921], "found": "where the spare energy vanishes, by interpolation", "the_Cl_leaves_just_above_it_as": "Cl", "ratio_to_the_frozen_removal_energy": 1.16}, "doubts": ["Some of these results are doubtful; see the notes after them."], "the_kicked_atoms": {"about": "In r²SCAN, before the kick. Bonds are judged by distance, up to 1.25 times the covalent radii's sum, but none is counted between a compound's cations, and only one for an H on a non-metal. Bader's charges scatter by about 0.1 e between like atoms.", "kicked_mass_Da": 35.5, "depth_of_the_Cl_under_the_highest_atom_Å": 0.01, "bonds_to_the_rest_Å": {"Cl–In": [2.38]}, "Bader_charges_e": {"the_kicked_Cl": -0.63, "mean_of_the_atoms_that_hold_it": {"In": 1.89}}, "the_slab's_gap_on_these_k_points_eV": 2.2}, "frozen_removal_energy": {"about": "The energy to take the kicked atoms far away with every atom frozen, theirs and the slab's, as single points on the r²SCAN structure. The slab and the free atoms are each neutral, and each the lowest that a few starting spins led to. The other methods start from r²SCAN's electronic states, and only rVV10 has long-range dispersion. Nothing relaxes, so it's more than a desorption energy.", "eV": {"r²SCAN": 4.05, "r²SCAN+rVV10": 4.15, "PBEsol": 4.01, "RPBE": 3.6, "HSE06": 4.06}, "the_methods": "agree that it costs energy", "spread_eV": 0.55, "spread_%_of_r²SCAN's": 13.6, "moments_in_r²SCAN_μB": {"free Cl": 1, "the slab that is left": 1.0}}, "trials_in_r²SCAN": [{"kick_eV": 4.664, "outcome": "Cl comes clear, but would fall back", "after_fs": 103, "steps_calculated": 69, "highest_rise_Å": 3.35, "kinetic_energy_along_the_normal_eV": 0.85, "binding_that_remains_eV": 0.87, "spare_eV": -0.05, "gained_by_changes_of_spin_state_eV": 0.01, "drift_of_the_total_energy_%_of_the_kick": 0.5}, {"kick_eV": 4.921, "outcome": "Cl leaves", "after_fs": 94, "steps_calculated": 63, "highest_rise_Å": 3.32, "kinetic_energy_along_the_normal_eV": 1.15, "binding_that_remains_eV": 0.86, "spare_eV": 0.26, "gained_by_changes_of_spin_state_eV": 0.03, "drift_of_the_total_energy_%_of_the_kick": 0.8}, {"kick_eV": 5.969, "outcome": "Cl leaves", "after_fs": 73, "steps_calculated": 49, "highest_rise_Å": 3.22, "kinetic_energy_along_the_normal_eV": 2.27, "binding_that_remains_eV": 0.82, "spare_eV": 1.4, "drift_of_the_total_energy_%_of_the_kick": 0.7}], "the_slowest_flight_that_left": {"about": "In r²SCAN, after the kick of 4.921 eV. The rise, the kinetic energy and the pull are along the normal, for the centre of mass of the kicked atoms with any ligands that hung on them, less any that have broken away. Their moment is that within the PAW spheres, which hold only part of it.", "columns": ["fs", "rise_Å", "kinetic_energy_eV", "the_cell's_potential_energy_eV", "pull_back_eV_per_Å", "moment_μB"], "rows": [[10.3, 0.52, 4.34, 0.57, 1.76, 0.0], [20.8, 1.0, 3.45, 1.37, 1.79, 0.0], [34.3, 1.55, 2.57, 2.13, 1.43, 0.0], [47.8, 2.02, 1.98, 2.64, 1.07, 0.0], [64.3, 2.53, 1.52, 3.01, 0.74, 0.0], [82.3, 3.02, 1.23, 3.26, 0.48, 0.0]], "hardest_pull_eV_per_Å": 1.87, "at_a_rise_of_Å": 0.8, "as_Cl_comes_clear": {"angle_from_the_normal_deg": 25, "kinetic_energy_of_its_sideways_motion_eV": 0.26, "kinetic_energy_of_the_slab_eV": 0.23, "largest_move_of_an_atom_of_the_slab_Å": 0.63}}, "least_energy_of_a_particle_that_could_give_the_kick": {"about": "By the kinematics of one elastic head-on collision, from the r²SCAN threshold. They hold only for one direct hit from behind the atom, as by an electron that has crossed a thin foil, and aren't thresholds for a plasma's ions.", "an_ion_eV": {"He": 12.9, "Ne": 5.09, "Ar": 4.72, "Kr": 5.63, "Xe": 7.03}, "an_electron_keV": 71.1}, "tests_of_the_method": {"The frozen removal energy in r²SCAN on a shifted 2×2 mesh": {"eV": 4.18, "difference_eV": 0.13, "difference_%": 3.3}}, "structure": {"about": "In Å, with atoms counted from 0.", "cell": [[10.829, 0.0, 0.0], [0.318, 10.751, 0.0], [0.0, 0.0, 26.0]], "symbols": ["O", "O", "Zn", "Zn", "O", "In", "In", "O", "O", "O", "Zn", "O", "O", "In", "Ga", "Ga", "O", "O", "O", "O", "O", "Zn", "O", "In", "In", "O", "O", "O", "O", "In", "O", "In", "Zn", "O", "Ga", "Zn", "In", "O", "Zn", "O", "O", "H", "H", "O", "H", "H", "O", "H", "H", "In", "O", "O", "O", "O", "Ga", "O", "O", "Zn", "O", "O", "Ga", "O", "O", "O", "O", "Ga", "Ga", "In", "Zn", "O", "In", "Ga", "O", "O", "O", "Ga", "O", "O", "Zn", "O", "O", "O", "Ga", "Ga", "Ga", "H", "H", "Cl", "Zn", "In", "O", "O", "Zn", "O", "O", "O", "H", "Cl", "Cl", "Cl", "H"], "positions": [[8.868, 9.608, 3.05], [4.489, 2.702, 5.114], [3.717, 7.121, 3.902], [6.086, 3.032, 4.03], [6.423, 4.947, 3.963], [3.377, 4.463, 5.578], [2.622, 1.39, 5.402], [1.716, 3.176, 5.243], [3.888, 10.652, 4.162], [0.259, 7.92, 5.051], [0.766, 6.134, 4.088], [2.601, 5.678, 4.016], [10.501, 5.272, 5.447], [7.698, 0.346, 4.124], [4.83, 9.322, 5.173], [9.493, 8.29, 4.071], [5.386, 7.717, 4.442], [3.435, 8.628, 6.243], [8.09, 4.944, 6.619], [6.345, 10.305, 5.376], [8.415, 7.617, 5.45], [1.709, 9.127, 5.236], [9.246, 10.39, 5.787], [6.727, 6.307, 5.645], [10.23, 7.105, 6.838], [7.258, 2.042, 5.269], [2.184, 5.177, 7.183], [3.678, 0.929, 7.12], [9.913, 2.411, 6.734], [0.573, 3.853, 6.89], [4.987, 5.459, 6.582], [7.68, 9.351, 6.783], [4.381, 7.154, 7.381], [0.994, 0.127, 5.881], [10.218, 0.599, 6.681], [8.079, 2.971, 6.749], [5.629, 1.426, 6.6], [6.286, 7.765, 7.385], [2.419, 8.978, 7.968], [6.467, 2.804, 7.964], [10.09, 6.826, 2.95], [9.985, 6.903, 2.0], [9.552, 5.044, 5.396], [6.706, 1.677, 2.732], [6.159, 1.301, 2.038], [6.772, 5.285, 3.134], [2.513, 8.651, 3.381], [1.832, 8.44, 2.737], [3.297, 10.146, 3.561], [2.269, 5.434, 9.282], [0.557, 8.516, 7.899], [3.285, 7.336, 8.921], [10.4, 5.523, 8.212], [7.161, 5.72, 9.211], [10.234, 9.354, 9.082], [8.759, 8.329, 8.436], [6.58, 0.077, 7.973], [5.666, 4.578, 8.262], [3.009, 10.143, 9.346], [1.558, 2.373, 8.221], [2.937, 1.238, 8.872], [10.025, 0.363, 8.545], [4.24, 4.624, 9.624], [4.445, 1.691, 9.902], [8.923, 3.262, 9.185], [8.669, 4.961, 8.455], [7.129, 7.561, 9.135], [6.532, 1.259, 9.601], [4.09, 8.604, 10.156], [1.114, 6.661, 10.711], [10.795, 2.196, 9.573], [4.781, 3.314, 10.765], [6.893, 5.78, 13.248], [8.297, 7.883, 11.336], [10.153, 6.662, 12.95], [8.397, 3.337, 10.996], [7.78, 10.767, 11.015], [1.033, 4.074, 10.579], [-0.648, 8.383, 12.214], [6.607, 2.924, 11.013], [5.974, 8.552, 10.198], [9.096, 4.966, 11.393], [8.364, 6.348, 12.41], [7.017, 9.204, 11.596], [10.96, 5.373, 11.734], [1.679, 7.263, 11.231], [6.373, 6.515, 13.604], [6.103, 9.197, 13.54], [9.202, 0.341, 11.814], [1.703, 2.735, 12.246], [1.618, 1.36, 10.704], [9.71, 2.124, 11.496], [1.805, 10.256, 10.981], [3.78, 3.402, 12.326], [10.749, 9.629, 10.856], [0.946, 4.458, 13.184], [0.562, 4.544, 14.063], [12.59, 1.198, 14.055], [2.951, 8.697, 12.199], [-1.099, 10.026, 13.796], [4.234, 3.121, 13.133]], "held_atoms": [0, 1, 2, 3, 4, 5, 6, 7, 8, 9, 10, 11, 12, 13, 14, 15, 16, 17, 18, 19, 20, 21, 22, 23, 24, 25, 26, 27, 28, 29, 30, 31, 32, 33, 34, 35, 36, 37, 38, 39, 40, 41, 42, 43, 44, 45, 46, 47, 48], "kicked_atoms": [97], "direction_of_the_kick": [0, 0, 1], "moves_of_over_0.2_Å_by_the_end_of_the_trial_at_4.921_eV": {"In 89": [-0.02, -0.02, 0.23], "O 90": [-0.2, -0.1, 0.41], "O 93": [0.01, -0.21, 0.13], "O 95": [-0.11, -0.1, 0.16], "Cl 97": [0.01, 0.75, 3.32], "H 100": [-0.09, 0.62, 0.04]}}, "notes_on_the_results": {"doubts": ["At 4.664 eV much binding remained where the trajectory stopped, 0.87 eV (19% of the kick). That usually means that the fragment still shares charge with the slab, which r²SCAN exaggerates. Any further loss to the slab is neglected.", "At 4.921 eV much binding remained where the trajectory stopped, 0.86 eV (17% of the kick). That usually means that the fragment still shares charge with the slab, which r²SCAN exaggerates. Any further loss to the slab is neglected."]}, "run_times": ["r²SCAN relaxation in VASP (101 atoms): 1,332 s on 32 vCPUs (AMD EPYC).", "single point in VASP (r²SCAN), 7 runs (100 to 101 atoms): 106 to 815 s each on 32 vCPUs (AMD EPYC, Intel Xeon).", "single points of a free atom or molecule in VASP, in several spin states (r²SCAN) (1 atoms): 31 s on 16 vCPUs (AMD EPYC).", "a leg of a r²SCAN trajectory in VASP, 5 runs (101 atoms): 2,343 to 6,240 s each on 32 vCPUs (AMD EPYC).", "single points in VASP (r²SCAN, r²SCAN+rVV10, PBEsol, RPBE), 2 runs (100 to 101 atoms): 211 to 489 s each on 32 vCPUs (AMD EPYC, Intel Xeon).", "single points of a free atom or molecule in VASP, in several spin states (r²SCAN, r²SCAN+rVV10, PBEsol, RPBE) (1 atoms): 41 s on 16 vCPUs (AMD EPYC).", "r²SCAN single point in VASP, with Bader's charges by critic2 (101 atoms): 124 s on 32 vCPUs (AMD EPYC).", "single points in VASP (r²SCAN, HSE06), 2 runs (100 to 101 atoms): 993 to 1,556 s each on 32 vCPUs (AMD EPYC).", "single points of a free atom or molecule in VASP, in several spin states (r²SCAN, HSE06) (1 atoms): 42 s on 16 vCPUs (Intel Xeon)."]}